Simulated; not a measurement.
{"formula": "PtBi2Te", "space_group": "Pnma", "property": "orbital make-up of the electronic states", "method": {"name": "r²SCAN+rVV10, with Löwdin's projections of the states", "program": "our DFT code", "known_error": "In our tests on 61 crystals, our DFT code and VASP agreed within 0.05 eV on a centre and 1 point on a share nine times in ten, but another choice of orbitals often changes a share by 10 to 60% of itself, and typically moves a centre by 0.1 eV, or by 0.3 for an early metal's d and 0.7 for a metal's p."}, "notes": ["Our DFT code projects the states on free atoms' orbitals, made orthogonal by Löwdin's method, and our own script averages over energy, so counts and shares are approximate.", "A shell's centre is the mean energy of the middle 80% of its filled states, over all its element's atoms, and its marks are the means around their 10% and 90% points. Its count includes its share of the bonds, so a formally empty shell has one too.", "Energies are from the Fermi level, and states are counted down to −12 eV, or −17 for Bi 6s, Bi 6p, Te 5s and Te 5p. A shell may have gaps between its marks, so its centre is a mean and needn't be a level. Weight in a distant band can pull a mark far out, and the centre too.", "Densities of states are of both spins, and are converged to about 5%, except beside narrow peaks and in dips. Those at the Fermi level are averaged over about 0.1 eV, so beside a steep edge they take in its tail.", "The rest of the states lies in shells that aren't named, such as most elements' outer s, or in no orbital, as between the atoms. Most metals' empty p shells aren't projected on, so their neighbours' counts and shares take in part of that weight.", "These states are calculated without spin–orbit coupling, which would split Bi 6p, Pt 5d and Te 5p."], "values": {"filled_shells": {"Pt 5d": {"electrons_per_atom": 9.1, "centre_eV": -3.42, "lower_mark_eV": -5.0, "upper_mark_eV": -1.8}, "Bi 6s": {"electrons_per_atom": 1.9, "centre_eV": -11.1, "lower_mark_eV": -13.0, "upper_mark_eV": -4.9}, "Bi 6p": {"electrons_per_atom": 2.9, "centre_eV": -3.67, "lower_mark_eV": -7.7, "upper_mark_eV": -0.8}, "Te 5s": {"electrons_per_atom": 1.9, "centre_eV": -11.71, "lower_mark_eV": -13.3, "upper_mark_eV": -7.5}, "Te 5p": {"electrons_per_atom": 4.3, "centre_eV": -3.33, "lower_mark_eV": -6.3, "upper_mark_eV": -1.0}}, "states_at_the_fermi_level_per_eV_per_atom": 0.25, "mean_states_per_eV_per_atom_in_ranges_from_the_fermi_level": {"−1.5 to 0 eV": 0.47, "−0.3 to 0 eV": 0.25, "0 to 0.3 eV": 0.45, "0 to 1.5 eV": 0.46}, "shares_at_the_fermi_level_percent": {"Bi 6p": 55, "Pt 5d": 18, "Te 5p": 14, "Bi 6s": 4, "Te 5s": 2, "the rest": 7}, "states_at_the_fermi_level_per_eV_per_atom_of_its_element": {"Pt 5d": 0.19, "Bi 6s": 0.022, "Bi 6p": 0.28, "Te 5s": 0.017, "Te 5p": 0.14}}, "structure": {"cell": {"a": 6.691, "b": 7.686, "c": 8.294}, "sites": [["Pt", "4c", 0.1803, 0.25, 0.0739], ["Bi", "8d", 0.1408, 0.5292, 0.8319], ["Te", "4c", 0.048, 0.25, 0.5583]], "relaxed_in": "r²SCAN+rVV10", "starting_structure": "a calculated one from the Alexandria database"}, "ground_state": {"method": "r²SCAN+rVV10", "program": "our DFT code", "energy_above_hull_meV_per_atom": 130, "magnetic_order": "none"}, "notes_on_the_results": {"notes": ["Within 1.5 eV of the Fermi level the density of states, per eV and atom and averaged over about 0.1 eV, is highest (0.65) at −1.00 eV. Within 1.5 eV of the Fermi level it is lowest (0.23) at −0.05 eV."]}, "run_times": {"this_property": ["Our DFT code, r²SCAN+rVV10 single point with density of states (16 atoms, 150 k-points, 720-point k-mesh for the density of states): 1.7 min on 16 vCPUs (Intel Xeon)."]}}